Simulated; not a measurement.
{"formula": "V2S3", "space_group": "P-1", "property": "electric field gradients and quadrupole couplings", "method": {"name": "r²SCAN", "program": "dft", "known_error": "In our tests on 74 crystals, none a known magnet or with a U, 83 quadrupole couplings lay typically 10% from the measured ones, but small ones can be far off, and in four salts with nearly degenerate d orbitals Fe's Mössbauer splittings were mostly 1.6 to 3 times too large."}, "notes": ["The gradients are for atoms at rest. Vzz is the tensor's principal value of largest size. A coupling is the size of eQVzz/h, for the isotope's tabulated quadrupole moment Q (Stone, IAEA, INDC(NDS)-0833, 2021). A site's number counts its element's sites in the structure's order.", "The gradients are those of the magnetic state, whose order, uneven filling of the orbitals or slight distortion can give a site a gradient or an asymmetry that the structure's symmetry forbids. Where it makes a site's atoms differ, the largest is given. An NQR line leaves out the hyperfine field of that order, which would split it.", "The remaining notes are on the crystal's structure and ground state.", "Without a U, r²SCAN can turn an insulating sulfide or selenide with moments into a metal, as r²SCAN did GaV₄S₈ in our tests, though most such metals had no gap in HSE06 either.", "r²SCAN can give a metal moments that are too large, or that the real one lacks, and can choose the wrong order.", "r²SCAN's large moments on V made several metals' volumes over 5% too large in our tests."], "caution": "Some of these results are doubtful; see the notes after them.", "values": {"sites": {"V1": {"Vzz_1e21_V_per_m2": -4.58, "asymmetry": 0.12, "Vzz_axis": "towards a neighbouring S", "isotope": "51V", "quadrupole_coupling_size_MHz": 5.76, "highest_NQR_line_MHz": 1.23}, "V2": {"Vzz_1e21_V_per_m2": -3.69, "asymmetry": 0.51, "Vzz_axis": "towards a neighbouring S", "isotope": "51V", "quadrupole_coupling_size_MHz": 4.64, "highest_NQR_line_MHz": 0.967}, "V3": {"Vzz_1e21_V_per_m2": 2.28, "asymmetry": 0.26, "Vzz_axis": "at 12° to its shortest bond (to S)", "isotope": "51V", "quadrupole_coupling_size_MHz": 2.87, "highest_NQR_line_MHz": 0.61}, "V4": {"Vzz_1e21_V_per_m2": 2.73, "asymmetry": 0.15, "Vzz_axis": "at 56° to its shortest bond (to S)", "isotope": "51V", "quadrupole_coupling_size_MHz": 3.43, "highest_NQR_line_MHz": 0.734}, "S1": {"Vzz_1e21_V_per_m2": 2.64, "asymmetry": 0.99, "isotope": "33S", "quadrupole_coupling_size_MHz": 4.43, "highest_NQR_line_MHz": 2.55}, "S2": {"Vzz_1e21_V_per_m2": -2.91, "asymmetry": 0.48, "isotope": "33S", "quadrupole_coupling_size_MHz": 4.88, "highest_NQR_line_MHz": 2.53}, "S3": {"Vzz_1e21_V_per_m2": -2.04, "asymmetry": 0.73, "isotope": "33S", "quadrupole_coupling_size_MHz": 3.42, "highest_NQR_line_MHz": 1.85}, "S4": {"Vzz_1e21_V_per_m2": -2.29, "asymmetry": 0.73, "isotope": "33S", "quadrupole_coupling_size_MHz": 3.85, "highest_NQR_line_MHz": 2.09}, "S5": {"Vzz_1e21_V_per_m2": -2.13, "asymmetry": 0.74, "isotope": "33S", "quadrupole_coupling_size_MHz": 3.58, "highest_NQR_line_MHz": 1.94}, "S6": {"Vzz_1e21_V_per_m2": 2.16, "asymmetry": 0.71, "isotope": "33S", "quadrupole_coupling_size_MHz": 3.63, "highest_NQR_line_MHz": 1.96}}}, "structure": {"cell": {"a": 5.995, "b": 6.615, "c": 8.816, "alpha": 99.78, "beta": 90.2, "gamma": 90.03}, "sites": [["V", "2i", 0.2323, 0.1001, 0.0758], ["V", "2i", 0.2357, 0.7471, 0.7454], ["V", "2i", 0.243, 0.4126, 0.4284], ["V", "2i", 0.2609, 0.7556, 0.2484], ["S", "2i", 0.0751, 0.0828, 0.8286], ["S", "2i", 0.0854, 0.4253, 0.1718], ["S", "2i", 0.0875, 0.7512, 0.4972], ["S", "2i", 0.4106, 0.7667, 0.9971], ["S", "2i", 0.4183, 0.0933, 0.3239], ["S", "2i", 0.4216, 0.4228, 0.668]], "relaxed_in": "r²SCAN", "starting_structure": "a calculated one from the Open Quantum Materials Database"}, "ground_state": {"method": "r²SCAN", "program": "dft", "energy_above_hull_meV_per_atom": 18, "magnetic_order": "antiferromagnetic", "kind_of_order_is_decided_in_this_method": false}, "notes_on_the_results": {"notes": ["By Löwdin's projections, V1's d orbitals hold 3.71 electrons, and dxy + dx²−y² − (dxz + dyz)/2 − dz² is −0.39, with z along the axis of Vzz; V2's d orbitals hold 3.72 electrons, and dxy + dx²−y² − (dxz + dyz)/2 − dz² is −0.29, with z along the axis of Vzz; V4's d orbitals hold 3.72 electrons, and dxy + dx²−y² − (dxz + dyz)/2 − dz² is +0.20, with z along the axis of Vzz. These counts move charge from anions to cations, so they compare only between sites with like neighbours, and to about 0.03 electron. A positive imbalance makes Vzz more positive, but uneven p orbitals, which aren't counted, often outweigh it.", "At S1, S2, S3, S4, S5 and S6, a coarser mesh of k-points may change the gradient by up to a quarter, or by 0.04 × 10²¹ V/m² where it is small.", "Where the asymmetry is near 1, Vzz's sign and axis say little.", "The remaining notes are on the crystal's structure and ground state.", "The crystal's relaxation began in space group R-3 with 10 atoms in the primitive cell, and didn't keep that symmetry.", "The magnetic order is undecided, since the states that were compared may fill their orbitals differently.", "Against the structure on which the magnetic orders were first compared, the lowest one's relaxation strains the crystal by up to 3.4% and shifts atoms by up to 0.17 Å."]}, "run_times": {"this_property": ["r²SCAN single point with electric field gradients, 2 runs (40 atoms, spin-polarised): 2.6 min (80 k-points) and 4.7 min (160 k-points) on 16 vCPUs (AMD EPYC).", "r²SCAN single point (40 atoms, 112 k-points, spin-polarised): 4.3 min on 16 vCPUs (AMD EPYC).", "Together these used 3.1 vCPU-hours."]}}